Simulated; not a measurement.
{"formula": "MnCrVS4", "space_group": "Cm", "property": "magnetic moments under pressure", "method": {"name": "r²SCAN, from cells of slightly less and more volume with the shape and atoms relaxed, at 0 K", "program": "dft", "known_error": "In our tests of r²SCAN on three strongly magnetic metals, the net moment's fall with pressure was within 12% of the measured one in two of them, but three times too small in YFe₂, and in 29 crystals whose d ln m/d ln V was 1 or more, another meta-GGA found no magnetic order in half, and typically differed by a factor of two in the rest."}, "notes": ["r²SCAN can give V, Cr or Mn moments that are too large, or that the real metal lacks, and may then make it far too soft. In one test, on ten metals in which a third or more of the atoms were of those elements and had at least 1 μB, three bulk moduli were 24 to 43% below the measured ones, and the rest within 18%.", "The remaining notes are on the crystal's structure and ground state.", "r²SCAN can give a metal moments that are too large, or that the real one lacks, and can choose the wrong order."], "caution": "The crystal's structure or ground state is in some doubt; see the notes after the results.", "structure": {"cell": {"a": 12.707, "b": 3.452, "c": 6.1, "beta": 117.37}, "sites": [["Mn", "2a", 0, 0, 0], ["Cr", "2a", 0.4785, 0, 0.4391], ["V", "2a", 0.7397, 0, 0.7146], ["S", "2a", 0.1026, 0, 0.7392], ["S", "2a", 0.3683, 0, 0.6805], ["S", "2a", 0.6149, 0, 0.2719], ["S", "2a", 0.8628, 0, 0.1707]], "relaxed_in": "r²SCAN", "starting_structure": "a calculated one from the Open Quantum Materials Database"}, "values": {"log_moment_slope_with_log_volume": 0.48, "hydrostatic_bulk_modulus_GPa": 75.4}, "ground_state": {"method": "r²SCAN", "program": "dft", "energy_above_hull_meV_per_atom": 62, "magnetic_order": "antiferromagnetic"}, "notes_on_the_results": {"notes": ["With 2% less and more volume (steps of 0.02 in ln V), and the shape and atoms relaxed, in the same magnetic order, the pressure changes by +1.57 and −1.45 GPa, which is a bulk modulus of 75.4 GPa. Each 1% of volume changes a by 0.37%, b by 0.36% and c by 0.28%, and the angles too.", "The integral of the spin density's size, which is 1.40 μB per atom, changes by −0.98% when squeezed and by +0.94% when stretched, so d ln m/d ln V is 0.48.", "The remaining notes are on the crystal's structure and ground state.", "In its magnetic order, a distortion strains the crystal by up to 2.2% and shifts atoms by up to 0.07 Å, which is averaged out in the structure that is given.", "The ground state's bands, in r²SCAN, touch or overlap only slightly, and that functional can close a real gap."]}, "run_times": {"this_property": ["r²SCAN relaxation in a fixed cell, 9 runs (14 atoms, 392 k-points, spin-polarised): from 51 s (3 steps) to 4.0 min (5 steps) on 16 vCPUs, summing to 23 min."]}}